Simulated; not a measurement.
{"formula": "CsLiNpCl6", "space_group": "P-31c", "property": "orbital make-up of the electronic states", "method": {"name": "r²SCAN+U (U = 1 eV on Np), with Löwdin's projections of the states", "program": "dft", "known_error": "We haven't tested it with a U on an f shell, and without a U another choice of orbitals often changes a share by 10 to 60% of itself, and typically moves a centre by 0.1 eV, or by 0.3 for an early metal's d and 0.7 for a metal's p."}, "notes": ["The DFT code projects the states on free atoms' orbitals, made orthogonal by Löwdin's method, and our own script averages over energy, so counts and shares are approximate.", "A shell's centre is the mean energy of the middle 80% of its filled states, over all its element's atoms, and its marks are the means around their 10% and 90% points. Its count includes its share of the bonds, so a formally empty shell has one too.", "Energies are from the valence-band top, and states are counted down to −12 eV, or −17 for Cs 5p, Np 6d and Cl 3p. A shell may have gaps between its marks, so its centre is a mean and needn't be a level. Weight in a distant band can pull a mark far out, and the centre too.", "The U lowers the filled states of the shell that it acts on and raises the empty ones, so these figures depend on its size.", "In reality the 5f states of Np are much changed by spin–orbit coupling and by correlation, which are left out, so their figures are only a rough guide.", "The shares of the highest filled and the lowest empty state are means over any states that are degenerate with them. Those within 0.3 eV can differ, since a flatter band nearby can outweigh that state.", "The rest of the states lies in shells that aren't named, such as most elements' outer s, or in no orbital, as between the atoms. Most metals' empty p shells aren't projected on, so their neighbours' counts and shares take in part of that weight.", "The empty d shell of Cs isn't projected on, so the other atoms' shares take in part of that weight.", "The d shell of Np is wide enough to take in part of the neighbours' states, so its weight in the filled states can be too high.", "These states are calculated without spin–orbit coupling, which would split Cs 5p.", "The remaining notes are on the crystal's structure and ground state.", "The ground state's moments on neptunium are the spins alone, without the orbital moments that spin–orbit coupling brings. The real moments on neptunium, and their order, may be quite different, or they may vanish.", "With spin–orbit coupling a gap in r²SCAN+U is usually too narrow, so it needn't be nearer the real one than the gap without.", "r²SCAN+U can choose the wrong magnetic order, or give one to a crystal that really has none."], "caution": "The crystal's structure or ground state is in some doubt; see the notes after the results.", "structure": {"cell": {"a": 6.747, "c": 15.76}, "sites": [["Cs", "2b", 0, 0, 0], ["Li", "2c", "1/3", "2/3", 0.25], ["Np", "2d", "2/3", "1/3", 0.25], ["Cl", "12i", -0.0021, 0.3665, 0.6554]], "relaxed_in": "r²SCAN+U (U = 1 eV on Np)", "starting_structure": "a calculated one from the Alexandria database"}, "values": {"filled_shells": {"Cs 5p": {"electrons_per_atom": 6.0, "centre_eV": -6.2, "lower_mark_eV": -6.2, "upper_mark_eV": -6.1}, "Np 6d": {"electrons_per_atom": 2.1, "centre_eV": null, "lower_mark_eV": null, "upper_mark_eV": -1.5}, "Np 5f": {"electrons_per_atom": 3.8, "centre_eV": -0.68, "lower_mark_eV": -1.6, "upper_mark_eV": 0.0}, "Cl 3p": {"electrons_per_atom": 5.4, "centre_eV": -1.46, "lower_mark_eV": -2.5, "upper_mark_eV": -0.6}}, "shares_within_0.3_eV_of_the_valence_band_top_percent": {"Np 5f": 62, "Cl 3p": 37, "the rest": 1}, "shares_within_0.3_eV_of_the_conduction_band_bottom_percent": {"Np 5f": 85, "Cl 3p": 13, "the rest": 2}, "shares_of_the_highest_filled_state_percent": {"Np 5f": 58, "Cl 3p": 41, "the rest": 1}, "shares_of_the_lowest_empty_state_percent": {"Np 5f": 87, "Cl 3p": 11, "the rest": 2}, "other_spins_edge_below_the_valence_band_top_eV": 0.57, "other_spins_edge_above_the_conduction_band_bottom_eV": 0.67, "top_and_bottom_have_opposite_spins": false}, "ground_state": {"method": "r²SCAN+U", "program": "dft", "energy_above_hull_meV_per_atom": 11, "magnetic_order": "ferromagnetic", "kind_of_order_is_decided_in_this_method": false}, "notes_on_the_results": {"notes": ["Part of Np 6d lies far down, among the s bands, which pull its lower mark down to −13.7 eV, and can pull its centre too, which comes out at −4.34 eV, so neither is given as a value.", "The highest energy at which Cs 5p holds most of the states is −6.12 eV, and the next band begins 3.35 eV above that.", "The remaining notes are on the crystal's structure and ground state.", "The magnetic order is undecided, since the lowest states are too close to rank with confidence.", "The electrons with a U may settle in several states, and this is the lowest that a search found in this cell."]}, "run_times": {"this_property": ["r²SCAN+U single point with density of states (18 atoms, 75 k-points, 400-point k-mesh for the density of states, spin-polarised): 56 s on 16 vCPUs (AMD EPYC)."]}}